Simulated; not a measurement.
{"formula": "Ca6RhBi2", "space_group": "P-62m", "property": "relaxed structure and formation energy", "method": {"name": "r²SCAN+rVV10", "program": "our DFT code"}, "notes": ["A learned potential took the relaxation's first steps, and DFT finished it. No distortion of lower symmetry was looked for, except any that an order of spins or orbitals brings, so the crystal may be unstable against one.", "The values with spin–orbit coupling rest on a further run, with no atom moved and the spins started along c. All the others leave it out. In our tests on six compounds, our DFT code and VASP differed by 0.01 eV per atom on average in the coupling's effect on the formation energy.", "The hull is built from a list of measured and predicted phases of these elements, in the same method. Most of those were relaxed by a learned potential and then loosely by DFT, which in a few left the potential's cell as it was.", "In our tests the cohesive energies of 22 transition metals missed by 0.4 eV per atom on average, and a compound carries its elements' errors in proportion.", "Without spin–orbit coupling, which lowers free atoms of Tl, Pb, Bi and Po, the cohesive energy is too high.", "The states at the Fermi level are averaged over about 0.1 eV.", "A label such as Ca1 counts that element's sites, in the structure's order.", "The formation energy is relative to fcc Ca, fcc Rh and rhombohedral Bi.", "Our list of phases has no other structure of this formula, so none was compared.", "r²SCAN+rVV10 can give a metal moments that are too large, or that the real one lacks, and can choose the wrong order."], "caution": "Some of these results are doubtful; see the notes after them.", "values": {"formation_energy_eV_per_atom": -0.702, "energy_above_hull_meV_per_atom": 39, "cohesive_energy_eV_per_atom": 3.39, "band_gap_eV": 0.0, "states_at_fermi_level_per_eV_per_atom": 0.26, "unenhanced_sommerfeld_coefficient_mJ_per_K2_per_mol_of_atoms": 0.62, "density_g_per_cm3": 4.68, "volume_Å3_per_atom": 30.04, "magnetic_order": "ferromagnetic", "kind_of_order_is_decided_in_this_method": false, "net_moment_μB_per_formula_unit": 1.76, "formation_energy_with_spin_orbit_eV_per_atom": -0.687, "band_gap_with_spin_orbit_eV": 0.0, "states_at_fermi_level_with_spin_orbit_per_eV_per_atom": 0.27, "dimensions_of_bonding": 3, "is_polar": false, "nearest_neighbours_Å": {"Ca–Rh": 3.01, "Ca–Bi": 3.24}, "neighbours": {"Ca1": "1 Rh at 3.34 Å, 4 Bi at 3.39 Å and 6 Ca (4 at 3.68 and 2 at 3.75 Å)", "Ca2": "2 Rh at 3.01 Å, 2 Bi at 3.24 Å and 8 Ca (2 at 3.43, 4 at 3.68 and 2 at 3.75 Å)", "Rh": "9 Ca (6 at 3.01 and 3 at 3.34 Å) [tricapped trigonal prism]", "Bi": "9 Ca (3 at 3.24 and 6 at 3.39 Å)"}, "lowest_mixture_of_other_formulas": [{"formula": "Ca5Bi3", "space_group": "Pnma", "share_of_atoms": 0.593, "formation_energy_eV_per_atom": -1.048, "structure_is_from": "the Materials Project"}, {"formula": "Ca5Rh2", "space_group": "C2/c", "share_of_atoms": 0.259, "formation_energy_eV_per_atom": -0.304, "structure_is_from": "Alexandria"}, {"formula": "Ca3Rh", "space_group": "Pnma", "share_of_atoms": 0.148, "formation_energy_eV_per_atom": -0.278, "structure_is_by_analogy": true}], "energy_above_that_mixture_meV_per_atom": 39}, "structure": {"cell": {"a": 8.311, "c": 4.519}, "sites": [["Ca", "3f", 0.4019, 0, 0], ["Ca", "3g", 0.7615, 0, 0.5], ["Rh", "1a", 0, 0, 0], ["Bi", "2d", "1/3", "2/3", 0.5]], "relaxed_in": "r²SCAN+rVV10", "before_relaxation": {"source": "a calculated one from the Alexandria database", "space_group": "P-62m", "cell": {"a": 8.427, "c": 4.525}, "sites": [["Ca", "3f", 0.3992, 0, 0], ["Ca", "3g", 0.7615, 0, 0.5], ["Rh", "1a", 0, 0, 0], ["Bi", "2d", "1/3", "2/3", 0.5]]}}, "notes_on_the_results": {"notes": ["The magnetic order is undecided, since the lowest states are too close to rank with confidence.", "Its electrons could fill whole bands, but these overlap the next by at least 0.71 eV."], "on_the_method": {"known_error": "On compounds with a large volume per atom in our tests, it missed measured formation enthalpies by 0.06 eV per atom and volumes by 1.7% on average. Its competing phases and elements may have used any of our builds. Put on one zero, their energies agreed within 0.13 meV per atom in nine of ten, but about one magnetic run in fifty ended in another state."}}, "run_times": {"relaxation_and_ground_state": ["The learned potential PET-MAD, first guess at the structure, which DFT may not use (9 atoms): 13 s on 4 vCPUs (AMD EPYC).", "Our DFT code, r²SCAN+rVV10 single point, 3 runs (9 atoms): from 11 s (200 k-points, light settings) to 24 s (200 k-points, spin-polarised, light settings) on 4 vCPUs (AMD EPYC), summing to 52 s.", "Our DFT code, r²SCAN+rVV10 single point, 8 runs (spin-polarised): from 10 s (9 atoms, 288 k-points, light settings) to 36 s (18 atoms, 144 k-points, light settings) on 16 vCPUs (AMD EPYC), summing to 2.8 min.", "Our DFT code, r²SCAN+rVV10 relaxation, 2 runs (spin-polarised): 22 s (9 atoms, 225 k-points, 5 steps) and 22 s (18 atoms, 100 k-points, 3 steps) on 16 vCPUs (AMD EPYC).", "Our DFT code, r²SCAN+rVV10 single point with band energies (9 atoms, 432 k-points, bands at 98 k-points, spin-polarised): 32 s on 16 vCPUs (AMD EPYC).", "Our DFT code, r²SCAN+rVV10 single point with density of states (9 atoms, 112 k-points, 896-point k-mesh for the density of states, spin-polarised): 21 s on 16 vCPUs (AMD EPYC).", "Our DFT code, r²SCAN+rVV10+SOC single point with density of states (9 atoms, 112 k-points, 896-point k-mesh for the density of states): 43 s on 16 vCPUs (AMD EPYC).", "Together these used 86 vCPU-minutes."]}}